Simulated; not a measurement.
{"formula": "NaSbP2S6", "space_group": "P2_1/c", "property": "band gap", "method": {"name": "HSE06, without phonons or spin–orbit coupling, but for the values that name the coupling", "program": "dft", "known_error": "In our tests on 150 semiconductors to which it gave 1 to 4 eV, HSE06 missed the measured gap by 0.3 eV on average, and was up to about 1 eV too narrow in ionic ones."}, "notes": ["HSE06's band edges were sought on its k-mesh, at points where the ground state's bands lie at or near their edges, and where its own levels pointed to a narrower gap. So a place that symmetry doesn't fix is usually taken from those bands, and is only rough.", "The change that spin–orbit coupling makes to the gap is from HSE06 made self-consistent with it.", "In our tests on 16 gaps under 4 eV, HSE06 with the coupling was 0.2 eV narrower than measured on average, and it can be 1 eV narrower in an ionic crystal.", "Coordinates of k are in the reciprocal axes of the conventional cell."], "structure": {"cell": {"a": 11.386, "b": 7.312, "c": 11.785, "beta": 109.06}, "sites": [["Na", "4e", 0.0949, 0.1127, 0.3805], ["Sb", "4e", 0.3639, 0.655, 0.6779], ["P", "4e", 0.252, 0.1227, 0.7024], ["P", "4e", 0.2555, 0.5993, 0.3345], ["S", "4e", 0.0776, 0.2108, 0.6334], ["S", "4e", 0.1569, 0.6942, 0.7239], ["S", "4e", 0.1858, 0.502, 0.4562], ["S", "4e", 0.3193, 0.5098, 0.0817], ["S", "4e", 0.3738, 0.192, 0.3043], ["S", "4e", 0.4345, 0.6932, 0.3907]], "relaxed_in": "r²SCAN", "starting_structure": "a calculated one from the Materials Project"}, "values": {"band_gap_eV": 2.8, "gap_type": "indirect", "valence_top_at": "zone-boundary point k = (0.5, 0.5, 0)", "conduction_bottom_at": "near k = (0, 0.17, 0)", "least_direct_gap_eV": 2.91, "least_direct_gap_at": "near k = (0.45, 0.37, 0)", "band_gap_with_spin_orbit_eV": 2.74, "least_direct_gap_with_spin_orbit_eV": 2.85}, "ground_state": {"method": "r²SCAN", "program": "dft", "energy_above_hull_meV_per_atom": 0, "band_gap_eV": 2.32, "band_gap_with_spin_orbit_eV": 2.26, "magnetic_order": "none"}, "run_times": {"this_property": ["HSE06 single point with band energies, 2 runs (40 atoms, 9 k-points): 35 s (bands at 3 k-points) and 46 s (bands at 10 k-points) on 32 vCPUs (AMD EPYC).", "HSE06+SOC single point with band energies (40 atoms, 9 k-points, bands at 3 k-points): 3.8 min on 32 vCPUs (AMD EPYC).", "Together these used 2.7 vCPU-hours."]}}